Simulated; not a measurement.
{"formula": "Hf2TiPd4As4", "space_group": "Pm", "property": "Bader charges", "method": {"name": "r²SCAN, with Bader's analysis of the density", "program": "our DFT code", "known_error": "In our tests on over 100 crystals, our DFT code's and VASP's mean charges of an element differed by 0.01 e in the median, and by about 0.3 e at most, in perchlorates, where our DFT code's match a calculation with all the electrons."}, "notes": ["Sites are numbered by element in the order of the structure's list, and are given only where an element's atoms differ by 0.05 e or more.", "A Bader charge is not an oxidation state: in a salt it's usually smaller, and in an alloy it also counts how the atoms share the space.", "Our own script averages the atoms' charges, and gives any maximum of the density on a bond between two like atoms of a non-metal or metalloid to those atoms.", "Electrons between the atoms, as in an electride, count as an atom's unless the density has a maximum there.", "The values leave out spin–orbit coupling."], "structure": {"cell": {"a": 6.509, "b": 3.878, "c": 7.65, "beta": 90.38}, "sites": [["Hf", "1a", 0, 0, 0], ["Hf", "1b", 0.4255, 0.5, 0.4941], ["Ti", "1a", 0.5084, 0, 0.8703], ["Pd", "1a", 0.1109, 0, 0.6231], ["Pd", "1a", 0.5959, 0, 0.246], ["Pd", "1b", 0.3237, 0.5, 0.1246], ["Pd", "1b", 0.8164, 0.5, 0.743], ["As", "1a", 0.182, 0, 0.3075], ["As", "1a", 0.7047, 0, 0.5629], ["As", "1b", 0.2293, 0.5, 0.811], ["As", "1b", 0.7224, 0.5, 0.0603]], "relaxed_in": "r²SCAN", "starting_structure": "a calculated one from the Open Quantum Materials Database"}, "values": {"mean_charges_e": {"Hf": 1.77, "Ti": 1.45, "Pd": -0.45, "As": -0.8}, "charges_of_unlike_sites_e": {"Hf1": 1.74, "Hf2": 1.8, "Pd1": -0.4, "Pd2": -0.4, "Pd3": -0.52, "Pd4": -0.48, "As1": -0.59, "As2": -0.77, "As3": -0.98, "As4": -0.84}, "mean_basin_volumes_Å3": {"Hf": 13.7, "Ti": 10.8, "Pd": 18.0, "As": 20.7}}, "ground_state": {"method": "r²SCAN", "program": "our DFT code", "energy_above_hull_meV_per_atom": 14, "magnetic_order": "none"}, "run_times": {"this_property": ["Our DFT code, r²SCAN single point with Bader charges (11 atoms, 448 k-points): 38 s on 16 vCPUs (AMD EPYC)."]}}